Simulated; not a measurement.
{"material": "Ti₅Si₃ on AlN(10-10)", "family": "contacts to nitride semiconductors", "design": {"semiconductor": "AlN", "face": "(10-10)", "contact": "Ti5Si3"}, "name": "Ti₅Si₃ on AlN(10-10)", "semiconductor": "AlN", "semiconductor_face": "(10-10)", "contact": "Ti5Si3", "contact_structure": "Mn₅Si₃ type", "contact_space_group": "P6_3/mcm", "spin": "none, so any magnetic order is left out", "terminating_element": null, "segregated_element": null, "method": "Periodic cells of alternating semiconductor and contact, each with two interfaces and its own orientation of the contact, which takes the strain. The learned potential PET-MAD chose each cell's endings and arrangement. Our DFT code then relaxed all but the semiconductor's middle in r²SCAN (PAW, 480 eV). A barrier joins r²SCAN's Fermi level to the bulk's HSE06 band edges through the electrostatic potential in that middle, with spin–orbit coupling in the valence edge. It and the interface energy are means of the cell's two interfaces. The interface energy is against the bulk semiconductor and the strained contact, whose strain energy is the learned potential's, at the chemical potentials given, and against the pure element for any added atoms. A relaxation has settled once its forces are under 0.12 eV/Å and the next step promises under 0.03 eV, or once they are under 0.35 eV/Å and two steps have gained under 0.03 eV.", "check_against_measurements": {"summary": "This method failed its comparison with measurements on such contacts. Against published electron barriers of 13 contacts on GaN and AlN, it was 1.16 eV off (root mean square), though studies of n-type and p-type layers differ by more than that among themselves. Within one study, the difference between two contacts was 1.00 eV off, which is worse than the 0.42 eV of predicting none. AlGaN₂, BN, most compounds and interface energies are unchecked. That comparison came before the search was made to favour stoichiometric faces, and a rerun of most of its cases was still worse than predicting none. The calculated gaps of GaN and AlN are 3.15 and 5.61 eV, against a measured 3.43 (Liu et al., MRS Proceedings) and 6.02 (Physical Review B 82, 075208, 2010). So these values are this method's, and aren't known to be a real contact's.", "properties": {}}, "notes": ["with one cell, the barrier is that of the arrangement found, and another search could give a different one", "every interface is clean and at 0 K; the search lets the outer 3 to 4 Å of each crystal mix, which for a reactive metal can take up most or all of the contact, as that may be only 11 Å thick", "the search is short and can miss the lowest arrangement, and the barriers have no image lowering or band bending", "the k-mesh is shifted to leave out the zone's centre, so states at a band's very edge aren't sampled; a negative barrier means that the Fermi level lies in the band, and its size is rough", "VASP supplied the band edges' small steps from the k-mesh to the true extrema, and the spin–orbit shift"], "electron_barrier_eV": 1.97, "hole_barrier_eV": 3.64, "hse06_band_gap_eV": 5.61, "interface_energy_J_per_m2": 2.02, "values_are": "means over the cells", "cells_without_a_result": 0, "barrier_standard_error_eV": 0.27, "barrier_standard_error_is": "from the 0.27 eV by which such a contact's cells usually scatter", "chemical_potentials_against_the_elements_eV": {"Al": -1.63, "N": -1.63, "Ti": -0.65, "Si": -1.08}, "cells": [{"contact_face": "(11-20)", "contact_strains_percent": [-2.7, -3.7], "area_angstrom2": 61.8, "formula": "Al69N72Si18Ti32", "electron_barrier_eV": 1.97, "hole_barrier_eV": 3.64, "interface_energy_J_per_m2": 2.02, "rough_electron_barriers_at_the_semiconductors_upper_and_lower_faces_from_the_field_in_its_middle_eV": [1.72, 2.23], "k_mesh": [6, 2, 1], "largest_force_eV_per_angstrom": 0.061, "relaxation_settled": true, "thickest_mixed_layer_angstrom": 0.0, "contact_atoms": 50, "contact_atoms_over_3.6_angstrom_from_the_semiconductors": 31, "structure_from_the_learned_potential": {"lattice_angstrom": [[0.0, 4.974, 0.0], [-12.424, 0.0, 0.0], [2.59, 0.081, 36.159]], "species": ["Ti", "Si", "Ti", "Si", "Si", "Ti", "Si", "Si", "Ti", "Ti", "Si", "Ti", "Ti", "Ti", "Al", "Al", "N", "N", "N", "N", "Al", "N", "N", "N", "Al", "Al", "Al", "N", "Al", "N", "Al", "Al", "N", "N", "Al", "Al", "N", "N", "N", "N", "N", "Al", "Al", "Al", "Al", "Al", "N", "Al", "N", "Al", "N", "Al", "N", "Al", "N", "Al", "N", "Al", "N", "Al", "N", "Al", "N", "Al", "N", "Al", "N", "Al", "N", "Al", "N", "Al", "N", "Al", "N", "Al", "N", "Al", "N", "Al", "N", "Al", "N", "Al", "N", "Al", "N", "Al", "N", "Al", "N", "Al", "N", "Al", "N", "Al", "N", "Al", "N", "Al", "N", "Al", "N", "Al", "N", "Al", "N", "Al", "N", "Al", "N", "Al", "N", "Al", "N", "Al", "N", "Al", "N", "Al", "N", "Al", "N", "Al", "N", "Al", "Al", "Al", "Al", "N", "N", "N", "N", "N", "N", "Al", "Al", "Al", "Al", "N", "N", "Al", "Al", "Al", "Al", "N", "N", "N", "N", "N", "Al", "N", "N", "N", "Ti", "Ti", "Al", "Ti", "Ti", "Ti", "Ti", "Si", "Si", "Si", "Ti", "Ti", "Si", "Si", "Si", "Ti", "Ti", "Ti", "Ti", "Ti", "Ti", "Si", "Ti", "Ti", "Si", "Si", "Ti", "Ti", "Si", "Si", "Ti", "Ti", "Si", "Ti", "Ti", "Ti", "Ti"], "cartesian_positions_angstrom": [[-8.99, 0.592, -15.345], [-4.206, 2.964, -15.301], [-11.92, 0.554, -15.114], [-8.108, 3.156, -14.641], [-0.332, 3.046, -14.548], [-4.188, 0.469, -14.264], [-6.694, 0.39, -13.837], [-1.72, 0.434, -13.658], [-10.442, 3.115, -13.529], [-5.777, 2.935, -13.32], [-10.324, 0.65, -13.211], [-2.765, 2.935, -13.222], [-8.208, 1.876, -12.548], [-12.416, 4.948, -11.464], [-3.097, 5.01, -11.326], [-6.218, 4.973, -11.308], [-6.274, 3.048, -11.289], [-3.082, 3.093, -11.253], [-9.278, 3.019, -11.154], [-12.366, 3.115, -11.181], [-9.385, 4.862, -11.088], [-4.672, 0.585, -10.409], [-7.773, 0.627, -10.385], [-1.555, 0.6, -10.364], [-4.651, 2.484, -10.378], [-1.519, 2.502, -10.342], [-10.863, 2.45, -10.286], [-10.914, 0.564, -10.249], [-7.722, 2.543, -10.153], [-4.665, 3.075, -8.59], [-4.653, 4.977, -8.556], [-1.552, 4.97, -8.534], [-1.55, 3.071, -8.555], [-10.865, 3.062, -8.506], [-7.763, 5.007, -8.479], [-10.902, 4.954, -8.458], [-7.754, 3.116, -8.449], [-6.199, 0.609, -7.652], [-3.112, 0.59, -7.662], [-9.32, 0.6, -7.624], [-0.025, 0.589, -7.612], [-3.105, 2.491, -7.645], [-0.011, 2.483, -7.611], [-6.175, 2.504, -7.598], [-9.334, 2.493, -7.58], [-6.207, 0.017, -5.818], [-6.205, 3.092, -5.835], [-3.105, 0.014, -5.833], [-3.109, 3.084, -5.86], [-0.007, 0.008, -5.808], [-0.001, 3.085, -5.838], [-9.318, 0.011, -5.804], [-9.318, 3.091, -5.823], [-7.765, 2.501, -4.931], [-7.765, 0.602, -4.931], [-4.659, 2.501, -4.931], [-4.659, 0.602, -4.931], [-1.553, 2.501, -4.931], [-1.553, 0.602, -4.931], [-10.871, 2.501, -4.931], [-10.871, 0.602, -4.931], [-4.659, 0.014, -3.138], [-4.659, 3.089, -3.138], [-1.553, 0.014, -3.138], [-1.553, 3.089, -3.138], [-10.871, 0.014, -3.138], [-10.871, 3.089, -3.138], [-7.765, 0.014, -3.138], [-7.765, 3.089, -3.138], [-6.212, 2.501, -2.242], [-6.212, 0.602, -2.242], [-3.106, 2.501, -2.242], [-3.106, 0.602, -2.242], [0.0, 2.501, -2.242], [0.0, 0.602, -2.242], [-9.318, 2.501, -2.242], [-9.318, 0.602, -2.242], [-3.106, 0.014, -0.448], [-3.106, 3.089, -0.448], [0.0, 0.014, -0.448], [0.0, 3.089, -0.448], [-9.318, 0.014, -0.448], [-9.318, 3.089, -0.448], [-6.212, 0.014, -0.448], [-6.212, 3.089, -0.448], [-4.659, 2.501, 0.448], [-4.659, 0.602, 0.448], [-1.553, 2.501, 0.448], [-1.553, 0.602, 0.448], [-10.871, 2.501, 0.448], [-10.871, 0.602, 0.448], [-7.765, 2.501, 0.448], [-7.765, 0.602, 0.448], [-1.553, 0.014, 2.242], [-1.553, 3.089, 2.242], [-10.871, 0.014, 2.242], [-10.871, 3.089, 2.242], [-7.765, 0.014, 2.242], [-7.765, 3.089, 2.242], [-4.659, 0.014, 2.242], [-4.659, 3.089, 2.242], [-3.106, 2.501, 3.138], [-3.106, 0.602, 3.138], [0.0, 2.501, 3.138], [0.0, 0.602, 3.138], [-9.318, 2.501, 3.138], [-9.318, 0.602, 3.138], [-6.212, 2.501, 3.138], [-6.212, 0.602, 3.138], [0.0, 0.014, 4.931], [0.0, 3.089, 4.931], [-9.318, 0.014, 4.931], [-9.318, 3.089, 4.931], [-6.212, 0.014, 4.931], [-6.212, 3.089, 4.931], [-3.106, 0.014, 4.931], [-3.106, 3.089, 4.931], [-1.553, 2.502, 5.805], [-1.553, 0.608, 5.825], [-10.866, 2.5, 5.814], [-10.866, 0.603, 5.842], [-7.765, 2.497, 5.82], [-7.766, 0.597, 5.855], [-4.663, 2.5, 5.814], [-4.664, 0.603, 5.841], [-1.55, 4.986, 7.575], [-4.688, 4.978, 7.603], [-10.838, 4.979, 7.605], [-7.765, 4.971, 7.628], [-7.765, 3.075, 7.643], [-10.852, 3.085, 7.644], [-4.674, 3.084, 7.643], [-1.551, 3.093, 7.637], [-3.113, 0.611, 8.472], [-12.413, 0.611, 8.475], [-3.114, 2.503, 8.49], [-12.411, 2.503, 8.492], [-9.301, 2.481, 8.533], [-6.228, 2.478, 8.528], [-9.309, 0.582, 8.575], [-6.22, 0.581, 8.568], [-3.099, 4.988, 10.19], [0.005, 4.988, 10.194], [-9.269, 4.974, 10.355], [-6.257, 4.967, 10.345], [-9.27, 3.069, 10.363], [-6.26, 3.064, 10.357], [-3.1, 3.08, 10.356], [-12.424, 3.079, 10.355], [-1.55, 0.498, 11.182], [-1.549, 2.397, 11.23], [-4.653, 0.532, 11.277], [-10.878, 0.539, 11.295], [-7.761, 0.56, 11.371], [-10.8, 2.514, 11.402], [-4.729, 2.498, 11.386], [-7.763, 2.48, 11.458], [-12.414, 4.591, 12.759], [-3.168, 4.555, 12.746], [-9.371, 0.551, 13.232], [-6.273, 0.553, 13.216], [-1.553, 2.828, 13.64], [-10.408, 3.07, 13.907], [-5.251, 3.073, 13.856], [-7.826, 3.063, 14.37], [-1.591, 0.418, 14.886], [-11.549, 0.637, 14.834], [-4.065, 0.611, 14.802], [-7.822, 0.588, 15.262], [-0.048, 3.074, 15.59], [-3.157, 3.053, 15.496], [-9.863, 4.318, 16.244], [-5.764, 4.308, 16.193], [-5.752, 1.842, 16.179], [-9.877, 1.841, 16.242], [-7.814, 3.074, 17.068], [-0.002, 0.604, 17.289], [-3.15, 0.587, 17.242], [-4.104, 3.066, 17.81], [-11.488, 3.085, 17.898], [-7.804, 0.59, 18.035], [-1.591, 3.11, 18.181], [-5.386, 0.615, 18.49], [-10.207, 0.599, 18.602], [-9.232, 3.088, 19.215], [-6.342, 3.102, 19.111], [-1.593, 0.632, 19.29], [-3.718, 4.329, 20.038], [-11.904, 4.33, 20.149], [-11.87, 1.825, 20.186], [-3.775, 1.842, 20.12]]}, "structure_relaxed_in_r2scan": {"lattice_angstrom": [[0.0, 4.974, 0.0], [-12.424, 0.0, 0.0], [2.577, 0.097, 36.154]], "species": ["Ti", "Si", "Ti", "Si", "Si", "Ti", "Si", "Si", "Ti", "Ti", "Si", "Ti", "Ti", "Ti", "Al", "Al", "N", "N", "N", "N", "Al", "N", "N", "N", "Al", "Al", "Al", "N", "Al", "N", "Al", "Al", "N", "N", "Al", "Al", "N", "N", "N", "N", "N", "Al", "Al", "Al", "Al", "Al", "N", "Al", "N", "Al", "N", "Al", "N", "Al", "N", "Al", "N", "Al", "N", "Al", "N", "Al", "N", "Al", "N", "Al", "N", "Al", "N", "Al", "N", "Al", "N", "Al", "N", "Al", "N", "Al", "N", "Al", "N", "Al", "N", "Al", "N", "Al", "N", "Al", "N", "Al", "N", "Al", "N", "Al", "N", "Al", "N", "Al", "N", "Al", "N", "Al", "N", "Al", "N", "Al", "N", "Al", "N", "Al", "N", "Al", "N", "Al", "N", "Al", "N", "Al", "N", "Al", "N", "Al", "N", "Al", "N", "Al", "Al", "Al", "Al", "N", "N", "N", "N", "N", "N", "Al", "Al", "Al", "Al", "N", "N", "Al", "Al", "Al", "Al", "N", "N", "N", "N", "N", "Al", "N", "N", "N", "Ti", "Ti", "Al", "Ti", "Ti", "Ti", "Ti", "Si", "Si", "Si", "Ti", "Ti", "Si", "Si", "Si", "Ti", "Ti", "Ti", "Ti", "Ti", "Ti", "Si", "Ti", "Ti", "Si", "Si", "Ti", "Ti", "Si", "Si", "Ti", "Ti", "Si", "Ti", "Ti", "Ti", "Ti"], "cartesian_positions_angstrom": [[-9.029, 0.612, -15.318], [-4.243, 2.956, -15.269], [-11.938, 0.563, -15.143], [-8.134, 3.174, -14.639], [-0.382, 3.053, -14.543], [-4.209, 0.477, -14.251], [-6.731, 0.385, -13.824], [-1.731, 0.428, -13.668], [-10.468, 3.153, -13.538], [-5.807, 2.943, -13.291], [-10.401, 0.685, -13.196], [-2.808, 2.935, -13.19], [-8.277, 1.848, -12.544], [-12.427, 4.969, -11.471], [-3.134, 5.04, -11.355], [-6.203, 5.004, -11.333], [-6.265, 3.07, -11.263], [-3.066, 3.117, -11.215], [-9.281, 3.056, -11.124], [-12.365, 3.153, -11.157], [-9.408, 4.892, -11.104], [-4.68, 0.606, -10.364], [-7.773, 0.648, -10.368], [-1.576, 0.624, -10.354], [-4.643, 2.499, -10.396], [-1.518, 2.518, -10.349], [-10.86, 2.469, -10.296], [-10.917, 0.592, -10.224], [-7.724, 2.565, -10.175], [-4.662, 3.088, -8.568], [-4.653, 4.989, -8.568], [-1.554, 4.983, -8.562], [-1.548, 3.085, -8.535], [-10.868, 3.077, -8.486], [-7.762, 5.023, -8.516], [-10.905, 4.966, -8.473], [-7.752, 3.128, -8.443], [-6.202, 0.616, -7.637], [-3.111, 0.599, -7.648], [-9.317, 0.607, -7.616], [-0.028, 0.598, -7.605], [-3.105, 2.501, -7.655], [-0.012, 2.494, -7.62], [-6.175, 2.513, -7.61], [-9.33, 2.504, -7.594], [-6.208, 0.019, -5.835], [-6.206, 3.094, -5.822], [-3.105, 0.015, -5.848], [-3.108, 3.085, -5.844], [-0.009, 0.01, -5.824], [-0.001, 3.086, -5.822], [-9.316, 0.014, -5.822], [-9.317, 3.092, -5.811], [-7.765, 2.501, -4.931], [-7.765, 0.602, -4.931], [-4.659, 2.501, -4.931], [-4.659, 0.602, -4.931], [-1.553, 2.501, -4.931], [-1.553, 0.602, -4.931], [-10.871, 2.501, -4.931], [-10.871, 0.602, -4.931], [-4.659, 0.014, -3.138], [-4.659, 3.089, -3.138], [-1.553, 0.014, -3.138], [-1.553, 3.089, -3.138], [-10.871, 0.014, -3.138], [-10.871, 3.089, -3.138], [-7.765, 0.014, -3.138], [-7.765, 3.089, -3.138], [-6.212, 2.501, -2.242], [-6.212, 0.602, -2.242], [-3.106, 2.501, -2.242], [-3.106, 0.602, -2.242], [0.0, 2.501, -2.242], [0.0, 0.602, -2.242], [-9.318, 2.501, -2.242], [-9.318, 0.602, -2.242], [-3.106, 0.014, -0.448], [-3.106, 3.089, -0.448], [0.0, 0.014, -0.448], [0.0, 3.089, -0.448], [-9.318, 0.014, -0.448], [-9.318, 3.089, -0.448], [-6.212, 0.014, -0.448], [-6.212, 3.089, -0.448], [-4.659, 2.501, 0.448], [-4.659, 0.602, 0.448], [-1.553, 2.501, 0.448], [-1.553, 0.602, 0.448], [-10.871, 2.501, 0.448], [-10.871, 0.602, 0.448], [-7.765, 2.501, 0.448], [-7.765, 0.602, 0.448], [-1.553, 0.014, 2.242], [-1.553, 3.089, 2.242], [-10.871, 0.014, 2.242], [-10.871, 3.089, 2.242], [-7.765, 0.014, 2.242], [-7.765, 3.089, 2.242], [-4.659, 0.014, 2.242], [-4.659, 3.089, 2.242], [-3.106, 2.501, 3.138], [-3.106, 0.602, 3.138], [0.0, 2.501, 3.138], [0.0, 0.602, 3.138], [-9.318, 2.501, 3.138], [-9.318, 0.602, 3.138], [-6.212, 2.501, 3.138], [-6.212, 0.602, 3.138], [0.0, 0.014, 4.931], [0.0, 3.089, 4.931], [-9.318, 0.014, 4.931], [-9.318, 3.089, 4.931], [-6.212, 0.014, 4.931], [-6.212, 3.089, 4.931], [-3.106, 0.014, 4.931], [-3.106, 3.089, 4.931], [-1.553, 2.504, 5.825], [-1.552, 0.609, 5.811], [-10.865, 2.502, 5.833], [-10.864, 0.603, 5.828], [-7.765, 2.499, 5.835], [-7.765, 0.597, 5.842], [-4.663, 2.502, 5.833], [-4.664, 0.602, 5.828], [-1.549, 4.995, 7.585], [-4.689, 4.986, 7.616], [-10.835, 4.988, 7.616], [-7.765, 4.976, 7.642], [-7.766, 3.079, 7.63], [-10.85, 3.092, 7.635], [-4.678, 3.089, 7.637], [-1.552, 3.099, 7.626], [-3.112, 0.622, 8.449], [-12.409, 0.622, 8.451], [-3.118, 2.516, 8.521], [-12.408, 2.516, 8.519], [-9.3, 2.49, 8.556], [-6.231, 2.485, 8.553], [-9.306, 0.591, 8.564], [-6.222, 0.587, 8.556], [-3.089, 5.008, 10.19], [0.009, 5.009, 10.192], [-9.278, 4.982, 10.377], [-6.247, 4.97, 10.364], [-9.26, 3.084, 10.345], [-6.278, 3.074, 10.343], [-3.104, 3.105, 10.335], [-12.428, 3.104, 10.33], [-1.541, 0.542, 11.134], [-1.554, 2.43, 11.213], [-4.639, 0.548, 11.233], [-10.886, 0.561, 11.27], [-7.756, 0.567, 11.36], [-10.791, 2.556, 11.445], [-4.754, 2.514, 11.427], [-7.778, 2.492, 11.471], [-12.402, 4.638, 12.737], [-3.297, 4.572, 12.722], [-9.453, 0.624, 13.25], [-6.337, 0.619, 13.238], [-1.602, 2.898, 13.598], [-10.452, 3.093, 13.923], [-5.329, 3.105, 13.863], [-7.886, 3.127, 14.415], [-1.651, 0.428, 14.764], [-11.612, 0.628, 14.84], [-4.126, 0.595, 14.803], [-7.884, 0.64, 15.292], [-0.134, 3.09, 15.596], [-3.196, 3.065, 15.497], [-9.931, 4.344, 16.268], [-5.817, 4.338, 16.228], [-5.78, 1.866, 16.177], [-9.966, 1.868, 16.24], [-7.873, 3.071, 17.065], [-0.099, 0.623, 17.27], [-3.171, 0.61, 17.228], [-4.142, 3.085, 17.819], [-11.559, 3.103, 17.901], [-7.86, 0.6, 18.041], [-1.644, 3.128, 18.215], [-5.428, 0.638, 18.511], [-10.28, 0.614, 18.593], [-9.301, 3.101, 19.2], [-6.397, 3.119, 19.109], [-1.648, 0.664, 19.294], [-3.749, 4.35, 20.058], [-11.97, 4.341, 20.165], [-11.921, 1.841, 20.197], [-3.832, 1.862, 20.151]]}}], "notes_on_the_results": {"known_limit": "This design's search didn't favour stoichiometric faces.", "notes": ["the chemical potentials given are in the middle of the range that the two crystals allow; the search could add or remove atoms at those, as if from a reservoir, and the interface energy includes what that gained; had the two crystals been their only source, with pure elements left over, the same cells would give about 2.8 J/m², or less if those elements reacted in turn"]}, "run_times": ["structure search with the learned potential PET-MAD (191 atoms): 968 s on 16 vCPUs (AMD EPYC).", "r²SCAN relaxation in our DFT code (191 atoms): 438 s on 16 vCPUs (Intel Xeon).", "r²SCAN single point in our DFT code (191 atoms): 488 s on 16 vCPUs (AMD EPYC)."]}